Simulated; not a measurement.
{"formula": "Cu", "space_group": "Fm-3m", "property": "lattice thermal conductivity", "of": {"temperature_K": 300}, "method": {"name": "the phonons' Boltzmann equation with three-phonon, four-phonon and isotope scattering but none by electrons, and wave-like tunnelling between branches, on forces from r²SCAN", "program": "The DFT code, phono3py 4.13 and FourPhonon 1.3, with our own scripts for the force constants", "known_error": "In our test on six metals, against the lattice's part in published calculations that have the electrons' scattering, three came within 15% and three were about 2 to 4 times too high, and four carbides and nitrides that we checked for their high values were 4 to 9 times too high."}, "notes": ["The conductivity is a mean over directions, for the perfect lattice as it is at 0 K, whether or not that survives to this temperature.", "The force constants were fitted to the forces in 66 randomly displaced supercells.", "In r²SCAN the crystal has no gap, or one of under 0.1 eV. Heat that electrons carry, which is most of a good metal's, is left out, and so is their scattering of phonons. In our test, InAs, InSb and black phosphorus, whose calculated gaps are under 0.1 eV, came within 13% of their measured conductivities. Cu, TiC and θ-TaN came within 15% of the lattice's part in published calculations that have that scattering, but W was 4 times as high. Al was about 2 to 3.5 times as high as published even without it.", "The strongest bonds set the cubic forces' share, which says little of a loosely held atom.", "The carriers' medians are weighted by the heat that each mode carries, and that of the free path needn't be the product of the other two. These medians follow whichever modes still carry the heat, so more scattering can raise them.", "Branches are counted from the lowest at each wavevector.", "The phonons' mesh has 29,791 wavevectors, and a listed mode's share of the heat is that of all its equivalent wavevectors together. The modes nearest Γ also stand for the longer waves that the mesh misses, so their shares, and those of the lowest frequencies, depend on the mesh. The four-phonon rates are sampled at random, so the lifetime and share of a mode that is scattered mostly that way can be far off.", "Tunnelling between branches is in the conductivity, and is left out of the shares of the heat and of the medians. Tunnelling isn't calculated again for any figure in grains, with one isotope or without four-phonon scattering.", "The grains' walls are taken to scatter every phonon.", "The heat capacity and the diffusivity too are the vibrations' alone.", "The supercells' electrons are smeared by 0.2 eV, which weakens any anomaly that comes from the Fermi surface.", "Wavevectors q are in the reciprocal axes of the conventional cell."], "caution": "The crystal's structure or ground state is in some doubt; see the notes after the results.", "structure": {"cell": {"a": 3.577}, "sites": [["Cu", "4a", 0, 0, 0]], "relaxed_in": "r²SCAN", "starting_structure": "a measured one from the Crystallography Open Database"}, "values": {"conductivity_W_per_m_K": 17, "isotopically_pure_conductivity_W_per_m_K": 18, "conductivity_in_100_nm_grains_W_per_m_K": 15, "lattice_thermal_diffusivity_mm2_per_s": 5.1, "isochoric_heat_capacity_MJ_per_m3_K": 3.41, "heat_carriers": {"median_free_path_nm": 10, "median_speed_km_per_s": 2.4, "median_lifetime_ps": 3.4, "percent_of_heat_capacity_that_carries_half_the_heat": 16}, "frequency_below_which_heat_is_carried_cm-1": {"50%": 140, "90%": 195}, "percent_of_heat_by_frequency_cm-1": {"0 to 50": 10, "50 to 75": 7, "75 to 100": 8, "100 to 125": 13, "125 to 150": 21, "150 to 175": 20, "175 to 200": 13, "200 to 225": 6, "over 225": 2}, "percent_of_heat_by_branch": {"1": 29, "2": 40, "3": 31}, "modes_that_carry_the_most_heat": [{"branch": 3, "at": "q = (2/31, 0, 0)", "equivalent_wavevectors": 6, "frequency_cm-1": 28, "speed_km_per_s": 4.7, "lifetime_ps": 110, "percent_of_heat": 1.7}, {"branch": 3, "at": "q = (1/31, 1/31, 1/31)", "equivalent_wavevectors": 8, "frequency_cm-1": 29, "speed_km_per_s": 5.5, "lifetime_ps": 49, "percent_of_heat": 1.5}, {"branch": 3, "at": "q = (3/31, 1/31, 1/31)", "equivalent_wavevectors": 24, "frequency_cm-1": 51, "speed_km_per_s": 5.2, "lifetime_ps": 17, "percent_of_heat": 1.0}, {"branch": 3, "at": "q = (2/31, 2/31, 0)", "equivalent_wavevectors": 12, "frequency_cm-1": 45, "speed_km_per_s": 5.2, "lifetime_ps": 21, "percent_of_heat": 0.6}, {"branch": 1, "at": "q = (3/31, 1/31, 1/31)", "equivalent_wavevectors": 24, "frequency_cm-1": 25, "speed_km_per_s": 3.1, "lifetime_ps": 29, "percent_of_heat": 0.6}, {"branch": 3, "at": "q = (5/31, 3/31, 1/31)", "equivalent_wavevectors": 48, "frequency_cm-1": 91, "speed_km_per_s": 4.8, "lifetime_ps": 4.5, "percent_of_heat": 0.4}, {"branch": 3, "at": "q = (4/31, 0, 0)", "equivalent_wavevectors": 6, "frequency_cm-1": 56, "speed_km_per_s": 4.6, "lifetime_ps": 38, "percent_of_heat": 0.4}, {"branch": 3, "at": "q = (7/31, 3/31, 1/31)", "equivalent_wavevectors": 48, "frequency_cm-1": 113, "speed_km_per_s": 4.5, "lifetime_ps": 4.4, "percent_of_heat": 0.4}], "heat_capacity_weighted_anharmonic_linewidth_percent_of_frequency": 1.4, "cubic_forces_at_classical_thermal_displacements_percent_of_harmonic": 19, "four_phonon_percent_of_heat_carrying_phonons_scattering": 17, "tunnelling_percent_of_conductivity": 1}, "measured": ["Measured: thermal conductivity 401 W/(m K) (300 K, bulk).", "Measured: thermal conductivity 400 W/(m K) (298 K).", "Measured: thermal conductivity 386 W/(m K) (OFHC copper)."], "ground_state": {"method": "r²SCAN", "program": "dft", "energy_above_hull_meV_per_atom": 0, "magnetic_order": "none"}, "notes_on_the_results": {"notes": ["The conductivity would be 38% higher without four-phonon scattering, and 21% lower in the relaxation-time approximation. The rise without four-phonon scattering is more than those collisions' share suggests, partly since it rests on modes with little other scattering, which are sampled coarsely.", "Our own correction for the longest sound waves, which phono3py's mesh samples poorly, gives 2% of the conductivity.", "A separate calculation of its harmonic spectrum, by frozen waves, found no imaginary mode at its own wavevectors.", "The remaining notes are on the crystal's structure and ground state.", "Learned potentials relaxed some other structures of this formula and put them higher, and DFT didn't calculate them, so one may still be lower."]}, "run_times": {"this_property": ["Drawing of randomly displaced supercells: 1 s on 4 vCPUs (AMD EPYC).", "r²SCAN single point, 68 runs: from 12 s (18 atoms, 90 k-points) to 3.0 min (30 atoms, 128 k-points) on 16 vCPUs, summing to 52 min.", "r²SCAN single point, 2 runs (16 atoms, 90 k-points): 25 to 26 s each on 4 vCPUs (AMD EPYC).", "phono3py and FourPhonon, phonon Boltzmann transport with three-phonon scattering and randomly sampled four-phonon processes, after a fit of force constants to given forces (1 atom, 29,791 three-phonon q-points): 9.0 min on 16 vCPUs (AMD EPYC).", "Together these used 16 vCPU-hours."]}}